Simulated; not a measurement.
{"formula": "Y4In3", "space_group": "R-3", "property": "Bader charges", "method": {"name": "r²SCAN, with Bader's analysis of the density", "program": "our DFT code", "known_error": "In our tests on over 100 crystals, our DFT code's and VASP's mean charges of an element differed by 0.01 e in the median, and by about 0.3 e at most, in perchlorates, where our DFT code's match a calculation with all the electrons."}, "notes": ["Sites are numbered by element in the order of the structure's list, and are given only where an element's atoms differ by 0.05 e or more.", "A Bader charge is not an oxidation state: in a salt it's usually smaller, and in an alloy it also counts how the atoms share the space.", "Our own script averages the atoms' charges, and gives any maximum of the density on a bond between two like atoms of a non-metal or metalloid to those atoms.", "Electrons between the atoms, as in an electride, count as an atom's unless the density has a maximum there.", "The remaining notes are on the crystal's structure and ground state.", "r²SCAN can give a metal moments that are too large, or that the real one lacks, and can choose the wrong order."], "structure": {"cell": {"a": 14.186, "c": 6.623}, "sites": [["Y", "3a", 0, 0, 0], ["Y", "3b", 0, 0, 0.5], ["Y", "18f", 0.0529, 0.2516, 0.1802], ["In", "18f", 0.049, 0.225, 0.7007]], "relaxed_in": "r²SCAN", "starting_structure": "a calculated one from the Alexandria database"}, "values": {"mean_charges_e": {"Y": 1.33, "In": -1.77}, "charges_of_unlike_sites_e": {"Y1": 1.02, "Y2": 1.32, "Y3": 1.38}, "mean_basin_volumes_Å3": {"Y": 19.5, "In": 38.2}}, "ground_state": {"method": "r²SCAN", "program": "our DFT code", "energy_above_hull_meV_per_atom": 55, "magnetic_order": "antiferromagnetic"}, "run_times": {"this_property": ["Our DFT code, r²SCAN single point with Bader charges (28 atoms, 128 k-points, spin-polarised): 98 s on 16 vCPUs (AMD EPYC)."]}}